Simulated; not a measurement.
{"formula": "Y4Pd3Ge", "space_group": "Pmm2", "property": "orbital make-up of the electronic states", "method": {"name": "r²SCAN, with Löwdin's projections of the states", "program": "our DFT code", "known_error": "In our tests on 61 crystals, our DFT code and VASP agreed within 0.05 eV on a centre and 1 point on a share nine times in ten, but another choice of orbitals often changes a share by 10 to 60% of itself, and typically moves a centre by 0.1 eV, or by 0.3 for an early metal's d and 0.7 for a metal's p."}, "notes": ["Our DFT code projects the states on free atoms' orbitals, made orthogonal by Löwdin's method, and our own script averages over energy, so counts and shares are approximate.", "A shell's centre is the mean energy of the middle 80% of its filled states, over all its element's atoms, and its marks are the means around their 10% and 90% points. Its count includes its share of the bonds, so a formally empty shell has one too.", "Energies are from the Fermi level, and states are counted down to −12 eV, or −17 for Y 4d, Ge 4s and Ge 4p. A shell may have gaps between its marks, so its centre is a mean and needn't be a level. Weight in a distant band can pull a mark far out, and the centre too.", "Densities of states are of both spins, and are converged to about 5%, except beside narrow peaks and in dips. Those at the Fermi level are averaged over about 0.1 eV, so beside a steep edge they take in its tail.", "The rest of the states lies in shells that aren't named, such as most elements' outer s, or in no orbital, as between the atoms. Most metals' empty p shells aren't projected on, so their neighbours' counts and shares take in part of that weight.", "The d shell of Y is wide enough to take in part of the neighbours' states, so its weight in the filled states and at the Fermi level can be too high."], "values": {"filled_shells": {"Y 4d": {"electrons_per_atom": 1.9, "centre_eV": -2.25, "lower_mark_eV": -4.7, "upper_mark_eV": -0.3}, "Pd 4d": {"electrons_per_atom": 9.3, "centre_eV": -3.51, "lower_mark_eV": -4.3, "upper_mark_eV": -2.5}, "Ge 4s": {"electrons_per_atom": 1.4, "centre_eV": -8.6, "lower_mark_eV": -9.2, "upper_mark_eV": -5.3}, "Ge 4p": {"electrons_per_atom": 3.2, "centre_eV": -2.27, "lower_mark_eV": -4.2, "upper_mark_eV": -0.6}}, "states_at_the_fermi_level_per_eV_per_atom": 0.68, "mean_states_per_eV_per_atom_in_ranges_from_the_fermi_level": {"−1.5 to 0 eV": 0.52, "−0.3 to 0 eV": 0.54, "0 to 0.3 eV": 0.83, "0 to 1.5 eV": 0.83}, "shares_at_the_fermi_level_percent": {"Y 4d": 62, "Ge 4p": 9, "Pd 4d": 6, "Ge 4s": 1, "the rest": 23}, "states_at_the_fermi_level_per_eV_per_atom_of_its_element": {"Y 4d": 0.85, "Pd 4d": 0.1, "Ge 4s": 0.029, "Ge 4p": 0.46}}, "structure": {"cell": {"a": 3.902, "b": 4.343, "c": 10.699}, "sites": [["Y", "1a", 0, 0, 0], ["Y", "1b", 0, 0.5, 0.2773], ["Y", "1c", 0.5, 0, 0.498], ["Y", "1d", 0.5, 0.5, 0.7749], ["Pd", "1a", 0, 0, 0.7217], ["Pd", "1b", 0, 0.5, 0.5534], ["Pd", "1c", 0.5, 0, 0.2185], ["Ge", "1d", 0.5, 0.5, 0.0546]], "relaxed_in": "r²SCAN", "starting_structure": "a calculated one from the Alexandria database"}, "ground_state": {"method": "r²SCAN", "program": "our DFT code", "energy_above_hull_meV_per_atom": 24, "magnetic_order": "none"}, "notes_on_the_results": {"notes": ["Within 1.5 eV of the Fermi level the density of states, per eV and atom and averaged over about 0.1 eV, is highest (1.06) at +1.25 eV. Within 1.5 eV of the Fermi level it is lowest (0.36) at −0.55 eV."]}, "run_times": {"this_property": ["Our DFT code, r²SCAN single point with density of states (8 atoms, 288 k-points, 1,530-point k-mesh for the density of states): 44 s on 16 vCPUs (AMD EPYC)."]}}